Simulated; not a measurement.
{"property": "core-level binding energies and their shifts (XPS)", "surface": "bare C54-TiSi₂(001)", "species": "CF2 (difluorocarbene), after a reaction on the surface. It is split into CF (bonded to the surface's Si and Ti) and F (bonded to the surface's Ti). Within the adsorbate 1 C–F bond opened.", "structure_from": "r²SCAN+rVV10 in our DFT code relaxed it, after a search with a learned potential. That search was for the whole adsorbate and met this product on the way, so other products may lie lower, and the barrier to it wasn't calculated. In that functional it lies at -5.50 eV from the clean slab and the free adsorbate.", "series": ["Core levels of the products of the adsorption of CFx on bare C54-TiSi₂(001), changing the number of F", "Core levels of the products of the adsorption of CF2 on bare silicides and aluminides, changing the compound"], "slab": "The slab was cut from the bulk crystal, with 4 atomic layers. The lowest 2 are held at the bulk's places. Here its cell has 32 Ti, 64 Si, C and 2 F in all, on 1.57 nm², which makes 0.64 of the added species per nm². This four-layer slab takes a slight (2×1) distortion, which is calculated and not a measured one. The clean face is metastable, as a rearranged form of a slab of 96 atoms lies about 1.1 eV lower in r²SCAN+rVV10.", "definition": "A binding energy is the energy that takes one electron out of that atom's core shell, with the other electrons relaxed and the nuclei held, as in the main line of an X-ray photoelectron spectrum (XPS). It counts from the Fermi level. For a shift from a gas, the clean face's work function is added. A shift is this line less the other, so that a positive one is a higher binding energy. Its initial-state part is the change in the depth of the shell's Kohn–Sham level without a hole, and its final-state part is the rest, which is negative where the hole is better screened. Satellites, multiplets and vibrations are left out.", "method": "Plane-wave PAW DFT in VASP 6.6.1, in r²SCAN, RPBE and PBEsol, all on that one structure, with a cutoff of 450 eV, real-space projectors, Gaussian smearing of 0.15 eV, a Γ-centred 3×3 mesh, and the Coulomb kernel cut off across the vacuum. The PAW files are Ti_sv, Si_GW, C and F. Each energy is the difference of two self-consistent total energies, with and without the hole (ΔSCF). The hole is spherical and has no spin, and the rest of the core is frozen. The runs have no spin. The electron goes to the Fermi level. Our own classical correction, for a charge and its mirror image with the calculated dipole, takes out the repulsion of the hole's periodic images. Charges are Bader's, from critic2, and count the hole's own. They're only a rough guide to a shift, since a hole makes its atom's basin swell, and the border between two atoms of one element moves easily. So a species' gain of Bader electrons overstates what the hole draws from the slab, most of all where its atom is bonded to the surface. A bond here is a distance within about 0.4 Å of the sum of two covalent radii.", "scale": "The calculation gives only differences, so each functional is made to match one measured line of each element, which no shift depends on: F 1s at 694.31 eV in HF gas (as given by Beach, 1985); C 1s at 290.84 eV in CH4 gas (as given by Wang and Chong, 2025); Ti 2p3/2 at 453.8 eV from the Fermi level in titanium (as given by the X-Ray Data Booklet); Si 2p3/2 at 107.1 eV in SiH4 gas (our estimate from the 107.3 eV that Ozaki et al., 2016 give for Si 2p, which we take for the doublet's centre).", "known_errors": "Our lab check was on faces of metals, clean and with atoms or small molecules. r²SCAN missed 19 measured shifts of the substrate's own top atoms by 0.07 eV on average, or 20% of their mean size (RPBE by 0.06 eV and PBEsol by 0.06 eV), and by 0.1 at most, and had the right sign in 15 of the 15 of 0.2 eV or more. It missed 34 binding energies by 0.20 eV on average, or 0.05% (RPBE by 0.26 eV and PBEsol by 0.27 eV), and by 0.7 at most. In a change of those from one species or surface to another it missed by 0.29 eV, or 23% of the changes' mean size. That met our own marks. It had no case like this one, with such a species on this sort of substrate, so these values' errors may be larger. The scale of Ti is set in a metallic crystal, and carries over to other materials less well. On such scales r²SCAN's binding energies of gases were off from measurements by -0.1 to +0.1 eV for Sn, -1.2 to -0.3 eV for Ti, -1.1 to -0.3 eV for Cr, +0.3 to +0.4 eV for Fe and +0.2 to +0.9 eV for Co (at most 0.3%), and no other element was tested. A distance between such a line and another element's has that error too, and shifts between like compounds should be surer. On the molecules by which we chose the PAW files, r²SCAN's shifts differed on average from those of all-electron PySCF, whose whole core relaxes, by 0.03 eV for F (3%; 8 molecules; 0.01 eV in the final-state part alone), 0.05 eV for C (1%; 10 molecules; 0.03 eV in the final-state part alone), 0.09 eV for Ti (3%; 3 molecules; 0.10 eV in the final-state part alone) and 0.18 eV for Si (7%; 6 molecules; 0.11 eV in the final-state part alone). In tests on Al, Cu or Ru, a line moved by 0.02 eV on average and 0.07 at most with the holes twice as far apart, at the same coverage (6 holes, in PBEsol); by 0.01 eV on average and 0.02 at most with a finer k-mesh (6 holes, in PBEsol); by 0.04 eV on average and 0.14 at most with a cutoff of 600 eV and exact projectors (6 holes, in r²SCAN). At the top of a tall species the holes' distance moved one by 0.11 eV. No thicker slab of a metal was tested. No shift of a surface species from a free molecule was checked against measurements, and such a one also has the error of the face's vacuum level. The lines are for this coverage, and include the field of the species in the other cells. In three PBEsol tests outside metals, a quarter of the coverage moved a line by 0.14 to 0.37 eV, or 14 to 27% of the species' change to the vacuum level. A line also depends on its structure: bonds 0.02 Å shorter moved one molecule's Hf 4f by 0.22 eV.", "substrate": {"about": "Its own lines are of a hole in a supercell of 108 atoms of the bulk crystal, at the slab's calculated lattice. The scales' crystals have lattices of their own, so even a pure metal's line can differ a little from the one that sets its scale.", "binding_energy_eV": {"Ti 2p3/2": {"r²SCAN": 453.35, "RPBE": 453.39, "PBEsol": 453.36}, "Si 2p3/2": {"r²SCAN": 98.97, "RPBE": 99.08, "PBEsol": 99.16}}, "clean_face's_work_function_eV": {"r²SCAN": 3.76, "RPBE": 3.66, "PBEsol": 3.84}, "work_function_with_the_species_in_r²SCAN_eV": 4.23}, "lines": [{"line": "F 1s", "atom": "F1", "which_is": "F, bonded to Ti of the surface", "atoms_like_it_with_itself": 1, "bond_lengths_ang": {"surface Ti": [1.8]}, "height_over_the_clean_face's_outermost_heavy_atom_ang": 1.9, "binding_energy_eV": {"r²SCAN": 683.78, "RPBE": 683.74, "PBEsol": 683.83}, "shifts": [{"from": "free CF2's F bonded to C", "eV": {"r²SCAN": -7.95, "RPBE": -7.95, "PBEsol": -7.85}, "initial-state_part_in_r²SCAN_eV": -3.87, "final-state_part_in_r²SCAN_eV": -4.08}], "in_r²SCAN": {"bader_charge_without_and_with_the_hole_e": [-0.68, -0.01], "species'_gain_of_bader_electrons_with_the_hole": 0.34, "correction_for_the_hole's_images_already_included_eV": -0.01}}, {"line": "C 1s", "atom": "C2", "which_is": "C in CF, bonded to F, and to 2 Si and 2 Ti of the surface", "atoms_like_it_with_itself": 1, "bond_lengths_ang": {"F": [1.4], "surface Si": [1.86, 1.86], "surface Ti": [2.44, 2.45]}, "height_over_the_clean_face's_outermost_heavy_atom_ang": 0.9, "binding_energy_eV": {"r²SCAN": 284.72, "RPBE": 284.73, "PBEsol": 284.94}, "shifts": [{"from": "free CF2's C bonded to 2 F", "eV": {"r²SCAN": -9.72, "RPBE": -9.48, "PBEsol": -9.33}, "initial-state_part_in_r²SCAN_eV": -3.92, "final-state_part_in_r²SCAN_eV": -5.8}], "in_r²SCAN": {"bader_charge_without_and_with_the_hole_e": [-1.28, -1.28], "species'_gain_of_bader_electrons_with_the_hole": 0.73, "correction_for_the_hole's_images_already_included_eV": 0.0}}, {"line": "F 1s", "atom": "F3", "which_is": "F in CF, bonded to C", "atoms_like_it_with_itself": 1, "bond_lengths_ang": {"C": [1.4]}, "height_over_the_clean_face's_outermost_heavy_atom_ang": 2.3, "binding_energy_eV": {"r²SCAN": 685.46, "RPBE": 685.43, "PBEsol": 685.48}, "shifts": [{"from": "free CF2's F bonded to C", "eV": {"r²SCAN": -6.27, "RPBE": -6.26, "PBEsol": -6.2}, "initial-state_part_in_r²SCAN_eV": -2.56, "final-state_part_in_r²SCAN_eV": -3.71}], "in_r²SCAN": {"bader_charge_without_and_with_the_hole_e": [-0.66, 0.0], "species'_gain_of_bader_electrons_with_the_hole": 0.67, "correction_for_the_hole's_images_already_included_eV": -0.02}}, {"line": "Ti 2p3/2", "atom": "Ti4", "which_is": "surface Ti bonded to 8 Si, and to C of the species", "atoms_like_it_with_itself": 2, "bond_lengths_ang": {"Si": "2.49 to 2.81", "species C": [2.45]}, "height_over_the_clean_face's_outermost_heavy_atom_ang": -0.1, "binding_energy_eV": {"r²SCAN": 453.78, "RPBE": 453.79, "PBEsol": 453.76}, "shifts": [{"from": "the substrate's own line", "eV": {"r²SCAN": 0.43, "RPBE": 0.4, "PBEsol": 0.4}, "initial-state_part_in_r²SCAN_eV": 0.75, "final-state_part_in_r²SCAN_eV": -0.32}], "in_r²SCAN": {"bader_charge_without_and_with_the_hole_e": [1.28, 0.88], "range_of_the_like_atoms'_initial-state_shifts_from_this_one_eV": [0.0, 0.05], "correction_for_the_hole's_images_already_included_eV": 0.0}}, {"line": "Si 2p3/2", "atom": "Si5", "which_is": "surface Si bonded to 4 Ti and 2 Si, and to C of the species", "atoms_like_it_with_itself": 2, "bond_lengths_ang": {"Ti": [2.54, 2.56, 2.76, 2.83], "Si": [2.6, 2.6], "species C": [1.86]}, "height_over_the_clean_face's_outermost_heavy_atom_ang": 0.0, "binding_energy_eV": {"r²SCAN": 99.34, "RPBE": 99.4, "PBEsol": 99.48}, "shifts": [{"from": "the substrate's own line", "eV": {"r²SCAN": 0.37, "RPBE": 0.32, "PBEsol": 0.33}, "initial-state_part_in_r²SCAN_eV": 0.3, "final-state_part_in_r²SCAN_eV": 0.07}], "in_r²SCAN": {"bader_charge_without_and_with_the_hole_e": [0.3, -0.35], "correction_for_the_hole's_images_already_included_eV": 0.0}}, {"line": "Ti 2p3/2", "atom": "Ti6", "which_is": "surface Ti bonded to 8 Si, and to F of the species", "atoms_like_it_with_itself": 1, "bond_lengths_ang": {"Si": "2.68 to 2.96", "species F": [1.8]}, "height_over_the_clean_face's_outermost_heavy_atom_ang": 0.1, "binding_energy_eV": {"r²SCAN": 454.57, "RPBE": 454.53, "PBEsol": 454.49}, "shifts": [{"from": "the substrate's own line", "eV": {"r²SCAN": 1.22, "RPBE": 1.14, "PBEsol": 1.13}, "initial-state_part_in_r²SCAN_eV": 1.45, "final-state_part_in_r²SCAN_eV": -0.23}], "in_r²SCAN": {"bader_charge_without_and_with_the_hole_e": [1.51, 1.1], "correction_for_the_hole's_images_already_included_eV": 0.0}}], "agreement_of_the_functionals": {"shifts_whose_sign_they_agree_on": 6, "shifts_whose_sign_they_disagree_on": 0, "their_mean_span": "0.12 eV, or 3% of the shifts' mean size"}, "clean_face's_top_atoms'_binding_energies_in_r²SCAN_eV": ["Si bonded to 2 Si and 4 Ti, 0.1 Å deep: 99.04", "Ti bonded to 8 Si, 0.1 Å deep: 453.74", "Ti bonded to 10 Si, 2.2 Å deep: 453.35", "Ti bonded to 10 Si, 2.1 Å deep: 453.68", "Si bonded to 2 Si and 5 Ti, 2.2 Å deep: 99.11"], "structure": {"about": "In Å, with z along the outward normal. The atoms with lines are numbered, and the rest of the species and the slab's nearest atoms follow.", "cell_ang": [[12.547, 0.0, 0.0], [-1.763, 12.492, 0.0], [0.0, 0.0, 19.0]], "atoms": ["F1 0.00 0.00 0.00", "C2 0.84 -6.20 -1.06", "F3 0.83 -6.23 0.34", "Ti4 2.50 -7.72 -2.01", "Si5 1.96 -5.02 -1.95", "Ti6 -0.02 -0.01 -1.80", "Si -0.27 -7.35 -2.01", "Ti -0.85 -4.71 -2.02", "Si 2.15 -6.44 -4.12", "Ti 1.30 -3.90 -4.14", "Ti 3.67 -3.12 -2.01", "Si 3.08 -9.05 -4.15", "Si 3.42 -10.15 -2.03", "Si 4.44 -5.81 -1.93", "Si 0.90 -2.59 -1.97", "Si 0.44 -1.32 -4.08", "Si -0.52 1.32 -4.09", "Si -0.94 2.54 -1.99", "Si 5.26 -8.23 -1.96", "Si -1.73 -2.25 -2.03", "Si 2.77 -0.70 -2.05", "Si -2.90 0.65 -2.05", "Si 4.06 -4.46 -4.11", "Ti 0.39 -8.58 -4.13", "Ti 2.19 0.81 -4.05", "Ti 4.89 -7.01 -4.16", "Ti -2.29 -0.77 -4.07", "Si -0.46 -6.01 -4.12"]}, "run_times": ["the ground state of a slab in VASP, in PBEsol and then RPBE and then r²SCAN (99 atoms): 2,367 s on 16 vCPUs (Intel Xeon).", "a core hole of a slab in VASP, in PBEsol and then RPBE and then r²SCAN, 6 runs (99 atoms): 2,111 to 4,221 s each on 16 vCPUs (AMD EPYC, Intel Xeon)."]}